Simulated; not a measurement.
{"formula": "K2SnSbH", "space_group": "P2_1/m", "property": "electric field gradients and quadrupole couplings", "method": {"name": "r²SCAN+rVV10", "program": "dft", "known_error": "In our tests on 74 crystals, 83 quadrupole couplings of various elements lay typically 10% from the measured ones, and within 25% four times in five, though small ones can be far off."}, "notes": ["The gradients are for atoms at rest. Vzz is the tensor's principal value of largest size. A coupling is the size of eQVzz/h, for the isotope's tabulated quadrupole moment Q (Stone, IAEA, INDC(NDS)-0833, 2021). A site's number counts its element's sites in the structure's order.", "Spin–orbit coupling is left out, which can move the gradients at and beside Sn and Sb. In our tests it moved some heavy elements' by next to nothing, and Bi's in Bi₂Se₃ by over half.", "Our tests had no ²H.", "The remaining notes are on the crystal's structure and ground state.", "Without spin–orbit coupling, a narrow gap in r²SCAN+rVV10 of a compound of Sb, Te, Hg or Tl can be too wide as well as too narrow."], "values": {"sites": {"K1": {"Vzz_1e21_V_per_m2": 1.16, "asymmetry": 0.65, "isotope": "39K", "quadrupole_coupling_size_MHz": 1.69, "highest_NQR_line_MHz": 0.903}, "K2": {"Vzz_1e21_V_per_m2": 0.7, "asymmetry": 0.54, "isotope": "39K", "quadrupole_coupling_size_MHz": 1.03, "highest_NQR_line_MHz": 0.538}, "Sn": {"Vzz_1e21_V_per_m2": -16.3, "asymmetry": 0.09}, "Sb": {"Vzz_1e21_V_per_m2": -33.4, "asymmetry": 0.4, "Vzz_axis": "at 89° to its shortest bond (to Sn)", "isotope": "121Sb", "quadrupole_coupling_size_MHz": 439, "highest_NQR_line_MHz": 128}, "H": {"Vzz_1e21_V_per_m2": 0.65, "asymmetry": 0.13, "isotope": "2H", "quadrupole_coupling_size_MHz": 0.045, "highest_NQR_line_MHz": 0.035}}}, "structure": {"cell": {"a": 6.857, "b": 4.395, "c": 10.612, "beta": 102.56}, "sites": [["K", "2e", 0.1997, 0.25, 0.4105], ["K", "2e", 0.7076, 0.25, 0.9319], ["Sn", "2e", 0.6645, 0.25, 0.3167], ["Sb", "2e", 0.1586, 0.25, 0.7965], ["H", "2e", 0.416, 0.25, 0.2079]], "relaxed_in": "r²SCAN+rVV10", "starting_structure": "a calculated one from the Alexandria database"}, "ground_state": {"method": "r²SCAN+rVV10", "program": "dft", "energy_above_hull_meV_per_atom": 0, "magnetic_order": "none"}, "notes_on_the_results": {"notes": ["By Löwdin's projections, Sb's p orbital along the axis of Vzz holds 1.71 electrons, and the two across it 1.17 each on average. These counts move charge from anions to cations, so they compare only between sites with like neighbours, and to about 0.03 electron. In our tests such counts followed large changes of a gradient, but not always those of about 10%."]}, "run_times": {"this_property": ["r²SCAN+rVV10 single point with electric field gradients (10 atoms, 140 k-points): 9 s on 16 vCPUs (AMD EPYC).", "r²SCAN+rVV10 single point (10 atoms, 140 k-points): 9 s on 16 vCPUs (AMD EPYC).", "Together these used 4.8 vCPU-minutes."]}}